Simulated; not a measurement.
{"formula": "Pd2RhGe", "space_group": "Fmmm", "property": "Bader charges", "method": {"name": "r²SCAN, with Bader's analysis of the density", "program": "our DFT code", "known_error": "In our tests on over 100 crystals, our DFT code's and VASP's mean charges of an element differed by 0.01 e in the median, and by about 0.3 e at most, in perchlorates, where our DFT code's match a calculation with all the electrons."}, "notes": ["A Bader charge is not an oxidation state: in a salt it's usually smaller, and in an alloy it also counts how the atoms share the space.", "Our own script averages the atoms' charges, and gives any maximum of the density on a bond between two like atoms of a non-metal or metalloid to those atoms.", "Electrons between the atoms, as in an electride, count as an atom's unless the density has a maximum there."], "values": {"mean_charges_e": {"Pd": -0.2, "Rh": -0.18, "Ge": 0.57}, "mean_basin_volumes_Å3": {"Pd": 15.3, "Rh": 15.2, "Ge": 12.4}}, "structure": {"cell": {"a": 7.479, "b": 7.762, "c": 8.039}, "sites": [["Pd", "8f", 0.25, 0.25, 0.25], ["Pd", "8h", 0, 0.1874, 0], ["Rh", "8g", 0.3145, 0, 0], ["Ge", "8i", 0, 0, 0.2519]], "relaxed_in": "r²SCAN", "starting_structure": "a calculated one from the Alexandria database"}, "ground_state": {"method": "r²SCAN", "program": "our DFT code", "energy_above_hull_meV_per_atom": 71, "magnetic_order": "none"}, "run_times": {"this_property": ["Our DFT code, r²SCAN single point with Bader charges (8 atoms, 9×9×9 k-mesh): 28 s on 4 vCPUs (AMD EPYC)."]}}